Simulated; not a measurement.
{"formula": "Cs3K3MnCl8", "space_group": "R-3m", "property": "effective masses", "method": {"name": "r²SCAN+U+rVV10 without spin–orbit coupling or phonons, as the bare bands' conductivity masses, averaged over each edge's carriers at 300 K", "program": "The DFT code and BoltzTraP2 26.3.1"}, "notes": ["A carrier's mass is the harmonic mean over directions.", "The distance to the next band is the least at one k-point, among the states within 0.1 eV of the edge.", "A density-of-states mass is that of one band with both spins which would hold as many carriers.", "The moments are held in their order, which a real crystal may have lost at 300 K. Another order, even of nearly the same energy, can halve or double a heavy mass.", "Values are capped at 50 mₑ. A heavier mass is only rough, and the interpolation's noise can make it far too light.", "These masses can depend strongly on the U, and with the same U two codes differed by a quarter in one of our tests. Real carriers in such a crystal may hop as small polarons, which are left out.", "Coordinates of k are in the reciprocal axes of the conventional cell.", "The remaining notes are on the crystal's structure and ground state.", "In our tests on five chlorides and bromides, the gap in r²SCAN with a U was up to 1.5 eV too narrow.", "r²SCAN+U+rVV10 can choose the wrong magnetic order, or give one to a crystal that really has none."], "caution": "Some of these results are doubtful; see the notes after them.", "values": {"electron_mass_mₑ": 0.52, "electron_masses_by_direction_mₑ": {"in the ab plane": 0.51, "along c": 0.55}, "electron_density_of_states_mass_mₑ": 0.33, "effective_density_of_conduction_states_at_300_K_per_cm3": 4.7e+18, "conduction_bottom_at": "Γ", "distance_to_the_next_conduction_band_of_its_spin_eV": 1.06, "distance_to_the_conduction_bottom_of_the_other_spin_eV": 0.2, "hole_mass_mₑ": 38, "hole_masses_by_direction_mₑ": {"in the ab plane": 28, "along c": "over 50"}, "hole_density_of_states_mass_mₑ": 15, "effective_density_of_valence_states_at_300_K_per_cm3": 1.5e+21, "valence_top_at": "zone-boundary point k = (0, 0.5, 1)", "distance_to_the_next_valence_band_of_its_spin_eV": 0.0, "distance_to_the_valence_top_of_the_other_spin_eV": 0.91}, "structure": {"cell": {"a": 8.85, "c": 23.604}, "sites": [["Cs", "9d", 0.5, 0, 0.5], ["K", "9e", 0.5, 0, 0], ["Mn", "3a", 0, 0, 0], ["Cl", "6c", 0, 0, 0.2606], ["Cl", "18h", 0.1397, 0.8603, 0.0622]], "relaxed_in": "r²SCAN+U+rVV10 (U = 1.7 eV on Mn)", "starting_structure": "a calculated one from the Alexandria database"}, "ground_state": {"method": "r²SCAN+U+rVV10", "program": "dft", "energy_above_hull_meV_per_atom": 59, "magnetic_order": "ferromagnetic", "kind_of_order_is_decided_in_this_method": false}, "notes_on_the_results": {"notes": ["Holes, whose edge lies at the zone-boundary point k = (0, 0.5, 1): 28.3 mₑ in the ab plane and 120 along c, with a harmonic mean of 38.0. Their density-of-states mass, that of one band with both spins which would hold as many carriers as all their valleys do, is 15.2 mₑ. At the edge's own wavevector, the next band of its spin lies 0.08 eV lower. Among the states within 0.1 eV of the edge, that vertical distance falls to zero. The other spin's edge lies about 0.91 eV lower.", "HSE06 puts the valence top at zone-boundary point k = (0, 0, 1.5), so the holes' masses may differ from these.", "The interpolation failed our checks on a uniform k-mesh of 100 points, so these masses are from one of 320, with any finer points near the band edges.", "The remaining notes are on the crystal's structure and ground state.", "The magnetic order is undecided, since the lowest states are too close to rank with confidence. The spins lie 8.9 Å or more apart and hardly couple, so they would be paramagnetic at all but the lowest temperatures.", "The gap depends on the order: in r²SCAN+U+rVV10 and on the same k-points, another state, with opposed spins and no net moment, has a gap that is 0.10 eV wider."], "on_the_method": {"known_error": "We have no test on magnets or on bands as narrow as its holes', whose masses depend strongly on the functional and the U, and whose real carriers often hop as small polarons."}}, "run_times": {"this_property": ["r²SCAN+U+rVV10 single point with band energies, 12 runs (15 atoms, 108 k-points, spin-polarised): from 13 s (bands at 1 k-point) to 2.4 min (bands at 320 k-points) on 16 vCPUs, summing to 11 min.", "BoltzTraP2, band interpolation and Boltzmann transport, 2 runs (15 atoms, 4 bands): 3 s (107 irreducible k-points) and 4 s (252 irreducible k-points) on 4 vCPUs (AMD EPYC).", "Together these used 2.9 vCPU-hours."]}}